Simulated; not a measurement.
{"material": "amorphous SiO₂/largely crystalline HfO₂ with an oxide layer of 75% La and 25% Ac", "family": "dipole layers between amorphous silica and largely crystalline hafnia", "design": {"dopant": "Ac", "codopant": "La", "share": 75}, "added_cations_1e14_per_cm2": {"Ac": 1.81, "La": 5.44}, "method": "Learned potentials made this structure. NEP89 quenched the two films, and PET-MAD relaxed them, and then, with every mass set to 25 u, melted the middle of the stack at 5000 K, held it at 3200 K for 4.5 ps, cooled it to 1400 K in 9 ps and then to 100 K, and relaxed it. r²SCAN at 500 eV (PAW, Γ point, dipole correction) then relaxed it for up to 12 steps, towards 0.12 eV/Å. Atoms tagged 0 stayed where the potentials put them, and those tagged 2 moved as one body. The undoped stacks' and crystalline oxides' values were calculated beforehand in the DFT code, with the same PAW files. A threshold shift is the vacuum step of a blank, which is the same stack with a layer of HfO₂, less this stack's.", "check_against_measurements": "This method missed its check: for six elements, differences between mean shifts were 0.32 V off, where 0.25 was allowed and predicting no change gives 0.44. That supports a large change's direction, and not its size. The other quantities are unchecked. No measured shift was compared for Ac.", "limits": "There is no silicon channel, gate metal or fixed charge, and the layer was put at the interface by hand. The potentials have no explicit long-range electrostatics. PET-MAD's energies favour large dipoles more than r²SCAN's do, so it probably exaggerates differences between layers. The slab's free faces can set its gap. The melt's height is fixed by an assumed volume for each oxide, which the added thickness mostly repeats.", "note": "This is one small glass. Its step scatters from glass to glass by 0.6 to 1.2 V, depending on the layer, so only the mean of many is a prediction. A state's shares are as the DFT code divides it among the atoms, and another division would give other shares.", "zero_of_the_shifts": "The blank only adds HfO₂ to HfO₂, which should shift nothing, yet its vacuum step lies 0.26 ± 0.05 V from that of the stack with no layer, for an unknown cause. So the zero of these shifts is unsure by about that much, and those from the blank were mostly more negative than the measured ones.", "threshold_shift_of_all_cells_V": {"mean": -0.598, "standard_error": 0.068, "cells": 128, "mean_from_the_stack_with_no_layer": -0.333}, "r2SCAN": {"vacuum_step_hafnia_less_silica_eV": -0.286, "slab_gap_eV": 4.24, "highest_filled_state_shares": {"O": 0.92, "Si": 0.0, "Hf": 0.03, "La": 0.04, "Ac": 0.01}, "lowest_empty_state_shares": {"O": 0.55, "Si": 0.13, "Hf": 0.02, "La": 0.29, "Ac": 0.01}, "threshold_shift_V": -1.354, "largest_force_left_eV_per_angstrom": 0.558, "dopants": {"Ac": {"effective_coordination_number": 6.91, "oxygen_bond_angstrom": 2.611, "share_of_its_oxygens_on_Si": 0.43, "share_of_its_oxygens_on_Hf": 0.5}, "La": {"effective_coordination_number": 4.96, "oxygen_bond_angstrom": 2.382, "share_of_its_oxygens_on_Si": 0.52, "share_of_its_oxygens_on_Hf": 0.48}}, "Si_O_Si_bridges": 42, "oxygens_on_one_Si": 12, "O_O_bonds": 0}, "HSE06_on_that_structure": {"vacuum_step_hafnia_less_silica_eV": -0.356, "slab_gap_eV": 5.221}, "structure_from_the_learned_potentials": {"cell_angstrom": [10.5, 10.5, 29.0], "elements": "O O Si O Si O Si O O O O Si O Si O O Si O O O O O O Si O O O O Si O O O Si Si Si O O Si O O Si O Si O O Si Si O O Si O Si Si O Si Si O O O O O O O O O O O Si O O Si Si O O Hf Hf O O O Hf Hf O O O O Hf Hf O Hf O Hf Hf O O O O O O O Hf Hf O O O O O O O O O Hf Hf O O O Hf Hf O O Hf O Hf O O O O Hf O Hf Hf O Hf Hf O O O O O Hf O Hf O O O La O La O O O Ac La O Ac O O La La O La O O O O", "tags": "00001100111011010101000000110000100001011011001110101111010001100100101011122122111212212221211121221111211112211212122221222111222112221212122111111111111111111111", "positions_angstrom": [[2.664, 7.051, 7.314], [5.564, 3.476, 7.786], [6.219, 0.589, 6.816], [2.446, 10.055, 8.726], [4.845, 2.174, 11.207], [7.828, 10.403, 10.481], [6.163, 3.412, 6.285], [1.375, 8.033, 5.282], [9.467, 9.322, 12.473], [6.715, 6.795, 9.947], [9.594, 7.512, 14.66], [8.824, 4.387, 7.103], [4.846, 5.973, 11.62], [3.346, 0.318, 13.239], [7.292, 1.156, 7.928], [1.116, 5.497, 10.606], [5.41, 6.345, 5.792], [4.066, 7.266, 9.565], [6.736, 7.254, 5.482], [0.123, 10.326, 9.831], [0.376, 8.959, 7.533], [8.032, 5.595, 7.783], [9.531, 3.603, 8.344], [0.558, 3.048, 8.366], [3.46, 4.846, 8.364], [6.916, 9.828, 6.081], [3.634, 1.241, 11.836], [5.614, 1.205, 10.116], [0.179, 8.973, 5.935], [4.008, 6.889, 5.098], [3.392, 2.081, 8.386], [5.607, 4.732, 5.468], [0.757, 4.026, 11.204], [7.649, 8.38, 6.273], [3.836, 6.4, 8.241], [9.908, 4.815, 5.963], [5.872, 1.86, 5.819], [9.28, 7.79, 13.121], [5.21, 6.528, 7.39], [1.166, 7.969, 9.898], [8.67, 2.722, 11.763], [7.77, 8.082, 7.884], [5.286, 7.238, 10.672], [9.302, 6.768, 9.738], [9.162, 8.438, 5.636], [3.307, 0.58, 7.763], [7.933, 6.815, 8.852], [9.394, 1.279, 12.039], [9.634, 3.974, 11.349], [0.934, 4.253, 5.857], [1.432, 3.418, 12.51], [4.21, 3.451, 8.65], [7.164, 1.154, 9.633], [7.258, 0.095, 13.191], [0.992, 9.326, 8.959], [8.346, 10.423, 12.053], [0.987, 2.714, 5.236], [4.371, 3.418, 10.258], [1.383, 4.032, 7.387], [1.86, 5.415, 5.224], [4.829, 0.07, 7.512], [1.064, 2.963, 9.925], [7.81, 2.491, 10.377], [2.594, 0.757, 6.308], [7.766, 3.491, 6.304], [10.436, 7.043, 12.158], [0.278, 0.039, 5.428], [2.464, 6.873, 5.694], [5.09, 8.474, 11.651], [0.528, 1.597, 7.617], [0.187, 6.859, 10.562], [1.073, 1.298, 6.087], [7.585, 5.344, 18.217], [4.922, 1.837, 18.184], [8.949, 5.269, 19.766], [2.578, 8.788, 23.482], [1.108, 8.791, 22.088], [2.008, 2.177, 16.666], [9.079, 8.799, 21.881], [2.58, 1.786, 23.481], [9.052, 8.668, 19.758], [2.282, 8.563, 18.07], [5.068, 5.295, 18.285], [1.433, 0.04, 23.902], [3.783, 3.674, 14.843], [2.579, 5.284, 23.479], [10.496, 3.538, 22.366], [2.511, 3.38, 19.351], [7.833, 5.29, 23.466], [3.877, 7.037, 23.851], [5.242, 7.039, 22.376], [3.724, 1.777, 19.792], [3.876, 0.037, 23.857], [7.788, 3.586, 19.983], [4.61, 0.086, 14.136], [7.458, 1.491, 18.682], [9.079, 1.789, 21.884], [6.408, 0.019, 16.186], [1.111, 5.287, 22.083], [5.24, 0.038, 22.378], [3.61, 5.224, 19.685], [6.619, 5.215, 14.501], [2.48, 0.207, 19.505], [2.357, 5.461, 17.923], [3.825, 8.792, 21.896], [7.824, 7.014, 20.037], [10.34, 6.995, 20.237], [4.965, 3.547, 20.235], [10.17, 8.458, 18.098], [6.354, 8.79, 22.082], [5.243, 3.538, 22.375], [1.079, 3.684, 17.771], [6.603, 3.503, 16.56], [6.357, 1.787, 22.089], [10.299, 3.636, 20.256], [10.498, 7.039, 22.364], [3.621, 8.789, 19.678], [9.13, 7.042, 23.834], [6.686, 0.036, 23.9], [7.832, 8.79, 23.467], [9.082, 5.291, 21.881], [6.376, 7.159, 18.592], [1.432, 3.539, 23.902], [9.128, 0.041, 23.844], [3.829, 1.785, 21.895], [9.957, 0.051, 20.067], [1.121, 6.993, 18.579], [7.758, 7.343, 12.826], [7.834, 1.788, 23.471], [10.494, 0.041, 22.369], [3.877, 3.534, 23.851], [6.102, 0.05, 18.12], [6.36, 3.469, 18.523], [6.357, 5.29, 22.081], [6.687, 3.542, 23.897], [1.435, 7.036, 23.897], [4.999, 7.073, 20.19], [9.127, 3.54, 23.837], [1.991, 2.994, 14.816], [3.828, 5.285, 21.895], [9.108, 1.982, 19.757], [1.11, 1.79, 22.086], [6.688, 7.04, 23.895], [4.989, 0.015, 20.194], [6.862, 5.142, 12.362], [2.511, 9.584, 12.572], [0.992, 0.016, 17.804], [2.502, 6.965, 20.048], [0.651, 4.179, 15.758], [6.624, 7.162, 16.522], [8.572, 5.624, 15.963], [3.135, 7.367, 12.62], [2.111, 1.142, 13.945], [6.189, 2.063, 14.673], [10.277, 2.127, 18.123], [4.255, 7.347, 14.466], [6.192, 8.744, 14.547], [1.166, 0.808, 11.478], [5.6, 2.84, 12.419], [4.767, 5.519, 15.887], [4.956, 8.752, 18.181], [8.036, 3.16, 13.146], [7.421, 9.108, 18.727], [10.237, 5.368, 18.102]]}, "structure_after_r2SCAN": {"cell_angstrom": [10.5, 10.5, 29.0], "elements": "O O Si O Si O Si O O O O Si O Si O O Si O O O O O O Si O O O O Si O O O Si Si Si O O Si O O Si O Si O O Si Si O O Si O Si Si O Si Si O O O O O O O O O O O Si O O Si Si O O Hf Hf O O O Hf Hf O O O O Hf Hf O Hf O Hf Hf O O O O O O O Hf Hf O O O O O O O O O Hf Hf O O O Hf Hf O O Hf O Hf O O O O Hf O Hf Hf O Hf Hf O O O O O Hf O Hf O O O La O La O O O Ac La O Ac O O La La O La O O O O", "tags": "00001100111011010101000000110000100001011011001110101111010001100100101011122122111212212221211121221111211112211212122221222111222112221212122111111111111111111111", "positions_angstrom": [[2.664, 7.051, 7.314], [5.564, 3.476, 7.786], [6.219, 0.589, 6.816], [2.446, 10.055, 8.726], [4.924, 2.179, 11.169], [7.924, 10.396, 10.354], [6.163, 3.412, 6.285], [1.375, 8.033, 5.282], [9.528, 9.3, 12.357], [6.756, 6.78, 9.943], [10.203, 7.586, 14.503], [8.824, 4.387, 7.103], [4.822, 6.024, 11.561], [3.428, 0.371, 13.244], [7.292, 1.156, 7.928], [1.181, 5.457, 10.409], [5.41, 6.345, 5.792], [4.104, 7.32, 9.522], [6.736, 7.254, 5.482], [0.155, 10.263, 9.867], [0.376, 8.959, 7.533], [8.032, 5.595, 7.783], [9.531, 3.603, 8.344], [0.558, 3.048, 8.366], [3.46, 4.846, 8.364], [6.916, 9.828, 6.081], [3.713, 1.293, 11.837], [5.657, 1.199, 10.074], [0.179, 8.973, 5.935], [4.008, 6.889, 5.098], [3.392, 2.081, 8.386], [5.607, 4.732, 5.468], [0.838, 4.032, 11.101], [7.649, 8.38, 6.273], [3.836, 6.4, 8.241], [9.908, 4.815, 5.963], [5.872, 1.86, 5.819], [9.563, 7.786, 13.06], [5.21, 6.528, 7.39], [1.273, 7.92, 9.767], [8.762, 2.745, 11.694], [7.77, 8.082, 7.884], [5.314, 7.284, 10.641], [9.362, 6.785, 9.674], [9.162, 8.438, 5.636], [3.307, 0.58, 7.763], [7.961, 6.818, 8.846], [9.483, 1.294, 11.931], [9.724, 3.983, 11.23], [0.934, 4.253, 5.857], [1.545, 3.482, 12.406], [4.21, 3.451, 8.65], [7.207, 1.16, 9.607], [7.33, 0.162, 12.995], [1.012, 9.312, 8.948], [8.453, 10.434, 11.918], [0.987, 2.714, 5.236], [4.39, 3.419, 10.248], [1.383, 4.032, 7.387], [1.86, 5.415, 5.224], [4.829, 0.07, 7.512], [1.126, 2.914, 9.88], [7.86, 2.5, 10.334], [2.594, 0.757, 6.308], [7.766, 3.491, 6.304], [10.653, 7.063, 12.009], [0.278, 0.039, 5.428], [2.464, 6.873, 5.694], [5.243, 8.523, 11.614], [0.528, 1.597, 7.617], [0.287, 6.83, 10.423], [1.073, 1.298, 6.087], [8.109, 5.585, 17.824], [5.515, 2.094, 17.677], [9.53, 5.537, 19.313], [3.209, 9.019, 23.011], [1.739, 9.022, 21.618], [2.548, 2.438, 16.45], [9.71, 9.03, 21.41], [3.211, 2.017, 23.01], [9.656, 8.911, 19.287], [2.885, 8.771, 17.579], [5.627, 5.415, 17.872], [2.064, 0.27, 23.432], [3.934, 3.962, 14.475], [3.21, 5.515, 23.008], [11.127, 3.768, 21.895], [3.098, 3.622, 19.012], [8.464, 5.521, 22.995], [4.508, 7.268, 23.381], [5.873, 7.27, 21.905], [4.328, 2.017, 19.314], [4.507, 0.268, 23.386], [8.436, 3.819, 19.565], [4.67, 0.209, 14.176], [7.988, 1.63, 18.458], [9.71, 2.019, 21.413], [6.873, 0.164, 15.863], [1.742, 5.518, 21.612], [5.871, 0.269, 21.908], [4.191, 5.44, 19.273], [6.571, 5.063, 14.355], [3.108, 0.421, 19.04], [2.915, 5.648, 17.485], [4.456, 9.023, 21.425], [8.427, 7.261, 19.595], [10.948, 7.252, 19.777], [5.58, 3.738, 19.808], [10.782, 8.731, 17.656], [6.985, 9.02, 21.612], [5.874, 3.768, 21.905], [1.52, 3.881, 17.576], [7.634, 3.483, 16.295], [6.988, 2.018, 21.618], [10.964, 3.861, 19.689], [11.129, 7.27, 21.894], [4.164, 9.019, 19.223], [9.76, 7.273, 23.363], [7.317, 0.267, 23.43], [8.462, 9.021, 22.997], [9.713, 5.521, 21.41], [6.946, 7.381, 18.151], [2.063, 3.77, 23.432], [9.759, 0.272, 23.374], [4.46, 2.016, 21.424], [10.571, 0.268, 19.653], [1.69, 7.237, 18.097], [8.08, 7.139, 12.98], [8.465, 2.018, 23.001], [11.125, 0.272, 21.898], [4.508, 3.765, 23.381], [6.67, 0.238, 17.794], [7.015, 3.678, 18.138], [6.988, 5.521, 21.611], [7.318, 3.773, 23.426], [2.066, 7.267, 23.426], [5.593, 7.262, 19.734], [9.758, 3.771, 23.366], [2.214, 3.148, 14.579], [4.459, 5.515, 21.425], [9.694, 2.159, 19.32], [1.741, 2.021, 21.616], [7.319, 7.271, 23.425], [5.594, 0.261, 19.734], [6.84, 5.112, 12.253], [2.62, 9.63, 12.551], [1.608, 0.25, 17.28], [3.084, 7.2, 19.576], [0.93, 4.288, 15.513], [6.942, 7.288, 16.092], [8.883, 5.566, 15.504], [3.085, 7.384, 12.575], [2.154, 1.177, 13.903], [6.353, 2.241, 14.629], [10.772, 2.243, 17.656], [4.254, 7.55, 14.343], [6.312, 8.898, 14.367], [1.257, 0.789, 11.46], [5.79, 2.844, 12.294], [4.814, 5.766, 15.677], [5.513, 8.964, 17.771], [8.217, 3.25, 13.088], [8.02, 9.282, 18.228], [10.784, 5.64, 17.682]]}, "run_times": ["melt and quench of 2 cells with the learned potential PET-MAD, 64 runs (164 atoms): 1,995 to 6,386 s each on 4 vCPUs (AMD EPYC, Intel Xeon).", "r²SCAN relaxation, 128 runs (164 atoms): 280 to 3,078 s each on 16 vCPUs (AMD EPYC, Intel Xeon).", "HSE06 single point, 4 runs (164 atoms): 790 to 1,304 s each on 16 vCPUs (AMD EPYC, Intel Xeon)."]}